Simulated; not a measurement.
{"formula": "Y3Mg3Ni2", "space_group": "C2/m", "property": "Bader charges", "method": {"name": "r²SCAN, with Bader's analysis of the density", "program": "our DFT code", "known_error": "In our tests on over 100 crystals, our DFT code's and VASP's mean charges of an element differed by 0.01 e in the median, and by about 0.3 e at most, in perchlorates, where our DFT code's match a calculation with all the electrons."}, "notes": ["Sites are numbered by element in the order of the structure's list, and are given only where an element's atoms differ by 0.05 e or more.", "A Bader charge is not an oxidation state: in a salt it's usually smaller, and in an alloy it also counts how the atoms share the space.", "Our own script averages the atoms' charges, and gives any maximum of the density on a bond between two like atoms of a non-metal or metalloid to those atoms.", "Electrons between the atoms, as in an electride, count as an atom's unless the density has a maximum there."], "structure": {"cell": {"a": 17.616, "b": 4.108, "c": 5.148, "beta": 100.43}, "sites": [["Y", "2a", 0, 0, 0], ["Y", "4i", 0.1704, 0, 0.5942], ["Mg", "2d", 0, 0.5, 0.5], ["Mg", "4i", 0.3586, 0, 0.9225], ["Ni", "4i", 0.2325, 0, 0.1229]], "relaxed_in": "r²SCAN", "starting_structure": "a calculated one from the Alexandria database"}, "values": {"mean_charges_e": {"Y": 1.27, "Mg": 0.13, "Ni": -2.09}, "charges_of_unlike_sites_e": {"Y1": 0.95, "Y2": 1.43, "Mg1": -0.75, "Mg2": 0.57}, "mean_basin_volumes_Å3": {"Y": 20.9, "Mg": 21.4, "Ni": 28.2}}, "ground_state": {"method": "r²SCAN", "program": "our DFT code", "energy_above_hull_meV_per_atom": 56, "magnetic_order": "none"}, "run_times": {"this_property": ["Our DFT code, r²SCAN single point with Bader charges (8 atoms, 540 k-points): 17 s on 16 vCPUs (AMD EPYC)."]}}